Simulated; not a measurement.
{"material": "amorphous Si₆₅B₂₇Al₈ oxide", "nominal_atomic_percent": {"Al": 2.83, "B": 9.56, "O": 64.6, "Si": 23.01}, "how_its_cells_were_made": "The learned potential PET-MAD-S 1.6 cooled 6 melts of about 98 atoms (starting temperature 4300 to 4500 K) at 120 K/ps, with its pressure corrected to DFT's, to 45% of their starting temperature, and then to 300 K in a few ps. VASP, in r²SCAN+rVV10 without spin, then relaxed each glass's atoms and volume at 0 K. Springs kept the hot anions from pairing. So fast a quench leaves more disorder than a real glass has, and the composition may really crystallise or unmix.", "cell": "Number 5 of 5. One cell's values scatter about the glass's.", "atoms_in_the_cell": {"Al": 2, "B": 10, "O": 64, "Si": 23}, "structure": {"method": "A learned potential's quench, last relaxed in r²SCAN+rVV10 by our DFT code.", "cubic_cell_side_angstrom": 11.195, "positions_angstrom": {"Al": [[8.51, 0.41, 5.57], [8.0, 1.13, 8.45]], "B": [[4.53, 6.3, 9.77], [1.94, 9.22, 0.92], [3.48, 6.71, 4.62], [4.27, 2.59, 1.39], [1.34, 2.76, 3.46], [6.63, 10.41, 9.65], [10.1, 9.29, 10.54], [9.58, 10.14, 7.52], [1.9, 3.53, 7.01], [4.82, 2.21, 10.27]], "O": [[6.92, 0.53, 9.67], [10.53, 4.88, 6.07], [4.2, 7.54, 9.28], [0.25, 1.65, 0.19], [10.7, 8.27, 9.84], [5.83, 5.9, 9.79], [2.98, 0.36, 7.34], [6.85, 6.76, 5.85], [6.73, 9.67, 8.47], [10.01, 1.13, 5.87], [0.23, 2.33, 4.1], [3.62, 5.7, 5.52], [4.45, 7.68, 4.54], [3.56, 5.45, 10.22], [5.81, 9.51, 6.06], [0.04, 6.85, 7.69], [6.94, 7.61, 1.0], [5.67, 3.28, 10.13], [2.47, 3.03, 4.17], [7.69, 0.1, 4.13], [1.45, 4.68, 7.58], [4.46, 1.77, 0.32], [1.66, 3.91, 11.01], [8.9, 6.0, 1.56], [1.0, 2.55, 6.68], [2.5, 6.04, 1.3], [6.91, 6.26, 3.25], [9.82, 4.44, 3.51], [3.91, 1.04, 4.98], [5.65, 4.66, 6.93], [5.41, 9.94, 3.56], [9.31, 11.13, 8.36], [8.43, 2.76, 8.26], [1.63, 10.57, 0.9], [7.19, 0.6, 6.84], [7.99, 5.39, 7.84], [3.3, 9.8, 5.34], [4.91, 3.5, 4.78], [10.71, 10.49, 10.66], [2.59, 8.61, 11.08], [4.25, 1.59, 9.19], [8.56, 9.85, 6.48], [7.62, 8.68, 4.08], [9.15, 6.65, 4.66], [10.52, 4.05, 1.02], [3.26, 3.43, 6.82], [1.59, 8.46, 2.0], [10.7, 9.39, 7.48], [3.86, 10.13, 9.31], [3.91, 3.9, 1.23], [1.78, 0.49, 9.67], [0.18, 6.24, 2.4], [7.98, 4.43, 5.45], [6.33, 9.68, 10.76], [10.27, 4.61, 8.74], [1.83, 8.6, 8.56], [8.88, 9.05, 11.08], [2.37, 6.72, 3.83], [7.48, 10.06, 1.86], [1.31, 0.32, 5.35], [6.47, 5.0, 0.97], [8.03, 4.45, 10.22], [1.41, 2.92, 2.13], [4.44, 2.03, 2.61]], "Si": [[6.46, 4.62, 10.58], [7.04, 10.03, 3.39], [0.82, 0.2, 10.95], [3.96, 2.39, 4.1], [0.25, 8.27, 8.4], [1.66, 6.87, 2.38], [7.43, 9.09, 0.58], [2.91, 4.82, 0.34], [8.69, 4.25, 8.76], [0.32, 1.59, 5.55], [7.08, 5.29, 6.52], [11.14, 5.26, 7.53], [9.4, 5.07, 4.94], [0.61, 3.11, 0.75], [6.94, 10.13, 6.97], [7.6, 7.13, 4.45], [2.86, 0.1, 5.77], [3.21, 0.37, 8.91], [4.33, 4.35, 6.04], [10.17, 5.19, 2.11], [3.12, 8.7, 9.55], [7.3, 6.2, 1.68], [4.72, 9.24, 4.85]]}}, "density": {"method": "The volume that VASP's r²SCAN+rVV10 gave after the learned potential's quench.", "known_error": "It was 4% from the measured density (root mean square) in 45 oxide glasses and dense films.", "g_per_cm3": 2.17}, "thermal_conductivity": {"method": "Calculated by the harmonic theory of Allen and Feldman, in r²SCAN+rVV10 without spin, by our plane-wave PAW DFT code. That relaxed the cell's atoms again at its volume, to 0.003 eV/Å, and found its force constants by perturbation theory, at 500 eV and Γ. They were interpolated to 4×4×4 wavevectors, with the long-ranged forces of the Born charges. A mode's diffusivity sums its couplings to the others by the heat flux, and we gave that sum's delta function a Gaussian's standard deviation of 1.6 meV, which is four spacings of the lower half of the modes. The modes have Bose–Einstein statistics, and the structure is frozen at every temperature. Anharmonicity, the long free paths of sound waves, any electrons' heat and a film's interfaces are left out.", "known_error": "It usually reads low, and it failed its check on films. For about 55 bulk oxide glasses at room temperature, it gave a median 0.8 of the measured value, and 0.65 to 1.1 for eight in ten. About a quarter of those were measured as diffusivities, which we multiplied by our own heat capacities. For 19 oxide and nitride films the median was 0.8 too, but that range was 0.5 to 1.6, and it predicted the changes between one laboratory's films no better than assuming none. In–Zn and In–Ga–Zn oxides read 0.45 to 0.75, and no oxide of Hf or Zr could be checked. Other temperatures are nearly unchecked, and the cold values can be much lower still, as Si₃N₄'s was at 100 K.", "at_300_k_w_per_m_k": 0.776, "along_x_y_and_z_at_300_k_w_per_m_k": [0.762, 0.805, 0.761], "by_temperature_w_per_m_k": {"100 K": 0.381, "150 K": 0.53, "200 K": 0.636, "250 K": 0.715, "300 K": 0.776, "400 K": 0.862, "500 K": 0.918, "600 K": 0.956}}, "dielectric_response": {"method": "Perturbation theory in r²SCAN+rVV10 by our DFT code, on a shifted 2×2×2 mesh, with the ions' part from the harmonic modes at Γ. One soft mode can dominate that part in a cell.", "known_error": "These weren't themselves checked against measurements. In 356 oxide cells both constants were a median 2% above those of a method in VASP, whose static constant erred by about 25% against measured oxides. That one was 1.6 to 1.8 times too high for five of nine films with much La or Zr, and only 0.4 to 0.6 of the four highest measured constants, those of Nb₂O₅, SrTa₂O₆, LaLuO₃ and a bismuth borate.", "electronic_dielectric_constant": 2.16, "static_dielectric_constant": 3.83, "mean_born_charges_e": {"Al": 2.55, "B": 2.23, "O": -1.59, "Si": 3.22}}, "notes_on_the_results": {"remarks": ["One melt gave no relaxation. The relaxation stalled."]}, "run_times": ["r²SCAN+rVV10 relaxation, perturbation theory with a field and Allen–Feldman sums in our DFT code (99 atoms): 358 s on 16 vCPUs (AMD EPYC)."]}